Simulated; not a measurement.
{"formula": "TiO2", "space_group": "P2_1/c", "property": "point defect", "of": {"defect": "V on Ti's site"}, "method": {"name": "r²SCAN supercell at one k-point, searched from several starting structures in PBEsol, relaxed in VASP, given its energies by single points in our DFT code, corrected for its size, and set against HSE06's band edges", "program": "VASP 6.6.1 for the supercells' structures, with our DFT code for their energies, our DFT code for the band edges and the permittivity, and pydefect 0.10.1 for the correction", "known_error": "Twenty-nine levels of Ti to Cu, nearly all in tetrahedral semiconductors, were 0.2 eV from measured ones on average, but both in gaps of over 3.5 eV were 0.8 too high; formation energies were 0.5 eV off for Schottky and Frenkel pairs, nearly all in halides, and a like calculation of neutral oxygen vacancies was 0.8 eV off. All those tests but the oxygen vacancies' had VASP's energies for the supercells, and not our DFT code's. The cells weren't relaxed again in our DFT code, which would usually change the energies only slightly. A capture's relaxation and emission peak are more sensitive to that."}, "notes": ["Charges from +1 to −1 were calculated, in a supercell of 96 atoms whose images lie 10.1 Å apart. There, at one mean-value k-point, away from Γ, VASP relaxed 14 defect structures with PBEsol, and then, with r²SCAN, the best at each charge that the defect held. A relaxation stops, often at its first step in the second functional, once it is predicted to gain under 4 meV more in the first or 8 meV in the second, and that gain is counted. One that runs out of steps may have up to 50 meV left. The size correction (after Kumagai and Oba) uses a static permittivity of 21 to 30 by axis.", "Where V has a partly filled d or f shell, its levels are less sure, since r²SCAN misplaces such a shell.", "Only the nearest neighbours are listed, so longer bonds may be left out. In such a compound of Ti, HSE06's gap may be too wide as well as too narrow, and the levels' depths err with it. The edges' error also passes into the formation energies of charged states, and of those with a shallow or localised carrier.", "The remaining notes are on the crystal's structure and ground state.", "The gap in r²SCAN is typically 20 to 30% too narrow, by our tests."], "structure": {"cell": {"a": 4.804, "b": 4.866, "c": 5.04, "beta": 99.87}, "sites": [["Ti", "4e", 0.223, 0.0545, 0.2855], ["O", "4e", 0.0537, 0.742, 0.5366], ["O", "4e", 0.4365, 0.1777, 0.6477]], "relaxed_in": "r²SCAN", "starting_structure": "a calculated one from the Materials Project"}, "values": {"host_band_gap_eV": 3.84, "stable_charges": [1, 0, -1], "transition_levels": [{"charges": "+1/0", "above_valence_band_eV": 2.03, "below_conduction_band_eV": 1.81}, {"charges": "0/-1", "above_valence_band_eV": 2.62, "below_conduction_band_eV": 1.22}], "formation_energy_with_fermi_level_at_valence_band_top_eV": {"+1": -1.58, "0": 0.45, "-1": 3.07}, "formation_energy_with_fermi_level_in_mid_gap_eV": 0.34, "growth_for_these_energies": {"favours_the_defect": "most", "chemical_potentials_from_elements_at_0_K_eV": {"V": -3.06, "Ti": -4.95}, "in_equilibrium_with": ["solid TiVO₄ from Alexandria"]}, "unpaired_electrons": {"+1": 0, "0": 1, "-1": 2}, "capture_of_a_carrier": {"charge_before": 0, "captures": "hole", "zero_phonon_line_eV": 2.03, "relaxation_energy_eV": null, "mean_phonon_energy_meV": null, "huang_rhys_factor": null, "classical_barrier_to_nonradiative_capture_eV": null, "emission_peak_if_radiative_eV": null, "emission_width_at_300_K_eV": null}}, "ground_state": {"method": "r²SCAN", "program": "our DFT code", "energy_above_hull_meV_per_atom": 41, "magnetic_order": "none"}, "notes_on_the_results": {"notes": ["Aligned by the mean electrostatic potential, HSE06's valence-band top lies 0.60 eV below r²SCAN's, and its conduction-band bottom 0.56 eV above r²SCAN's, whose gap is 2.68 eV with the supercell's settings. Unless it is said below, a deep level stays put while those edges move, so its depth changes by that edge's shift.", "The formation energies and levels are from single points in our DFT code with r²SCAN, at the same k-point, on the structures that VASP relaxed: the perfect cell's and the defect's at charges of +1, 0 and −1. The elements' energies are our DFT code's too, as the chemical potentials are. The structures, the spins, the orbitals that decide which states count and the relaxation that follows a capture are VASP's. So are r²SCAN's own gap and band edges above.", "At a charge of +1, it has 7 O at 1.76 to 2.24 Å, where Ti had 7 O at 1.86 to 2.22 Å. At a charge of 0, with one unpaired electron and 83% of the atoms' spin on one V, it has 7 O at 1.84 to 2.20 Å, where Ti had 7 O at 1.86 to 2.22 Å. At a charge of −1, with two unpaired electrons and 84% of the atoms' spin on one V, it has 7 O at 1.98 to 2.14 Å, where Ti had 7 O at 1.86 to 2.22 Å.", "At a charge of 0 the defect can capture a hole from the valence-band top, which frees 2.03 eV. The energy that the atoms then give to phonons is too sensitive to the small forces that were left on the initial structure, so it isn't given, and nor is what follows from it. Any error in HSE06's gap passes into these energies. Transitions within V's own d or f shells weren't calculated.", "O₂ is taken as no richer than at 1000 K and 1 bar, and all else is at 0 K. With the Fermi level less than 1.58 eV above the valence-band top, or less than 0.77 eV below the conduction-band bottom, its energy is below zero, so it would form until it had pushed the Fermi level back.", "The remaining notes are on the crystal's structure and ground state.", "The crystal lies 41 meV per atom above another structure of this formula, a measured one (COD 7206075) in space group I4_1/amd.", "Another structure of this formula, a measured one (COD 9001681) in space group P4_2/mnm, lies 27 meV per atom below the crystal."]}, "run_times": {"this_property": ["Our DFT code, r²SCAN single point (12 atoms, 90 k-points): 7 s on 4 vCPUs (AMD EPYC).", "Our DFT code, HSE06 single point with band energies (12 atoms, 90 k-points, bands at 5 k-points): 59 s on 16 vCPUs (AMD EPYC).", "Our DFT code, r²SCAN single point with band energies (12 atoms, 160 k-points, bands at 4 k-points): 10 s on 4 vCPUs (AMD EPYC).", "Our DFT code, r²SCAN DFPT Γ-point phonons, permittivity and Born charges with their ground state (12 atoms, 126 k-points, further k-points of its own for the field's response): 22 s on 16 vCPUs (AMD EPYC).", "pydefect, finite-size charge corrections, 15 runs: 2 to 3 s each on 4 vCPUs (AMD EPYC), summing to 35 s.", "Our DFT code, r²SCAN single point, 4 runs (96 atoms, 1 k-point): from 69 s (charged cell) to 2.8 min (spin-polarised) on 4 vCPUs (Intel Xeon), summing to 8.0 min.", "Its runs, timed or not, include those on the perfect crystal, and any on an element, but not those behind its hull of competing phases."]}}